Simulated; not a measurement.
{"formula": "Ta2NbRh", "space_group": "P4_2/mmc", "property": "optical response and colour of a metal", "method": {"name": "r²SCAN", "program": "dft", "known_error": "In our tests on 21 metals, its reflectance near 633 nm missed the measured one by 4 percentage points in the median, but by 19 to 28 in copper, TiN and AuAl₂, and in an earlier test by 38 in VN."}, "notes": ["The spectrum is that of independent particles, without local fields or spin–orbit coupling. The free electrons' damping isn't calculated, but taken as 0.1 eV. The transitions between bands are smeared by 0.1 eV, and their lifetimes, which would smooth peaks and dips, are left out.", "A reflectance is a flat surface's at normal incidence, and the colour is that of its mirror reflection in daylight. They and ε are means over polarisations. The film is free-standing and has that mean ε, and the sunlight is AM1.5G. The sphere is far smaller than the wavelength, and a value for a range is a mean over photon energy.", "The lowest plasmon is taken as the first energy at which ε₁ rises through zero with an ε₂ under 2, or under 5 if that zero is sharp. The strongest peak of energy loss can lie far higher. Over 8 eV ε₁ often grazes zero, so the plasmon can be many eV wide, and another zero could have counted. Its energy hasn't been tested against measurement."], "values": {"unscreened_plasma_energy_of_free_electrons_eV": 3.8, "polarisation_of_plasmon_and_onset": "none, as they are those of the mean ε", "lowest_plasmon_eV": 10.41, "interband_onset_eV": null, "reflectance_percent": {"450 nm": 67, "550 nm": 65, "633 nm": 65, "650 nm": 65}, "permittivity_at_633_nm": {"ε1": -2.2, "ε2": 40}, "interband_ε2": {"0.5 eV": 83, "0.75 eV": 71, "1 eV": 53, "1.25 eV": 50, "1.5 eV": 47, "2 eV": 39, "3 eV": 18, "5 eV": 10}, "plasmonic_quality_−ε1/ε2_at_633_nm": 0.06, "colour_CIELAB": {"L*": 85, "a*": -1, "b*": -1, "C*": 1}, "sunlight_absorbed_by_an_opaque_piece_percent": 34, "daylight_through_a_10_nm_film_percent": 10, "width_of_hyperbolic_range_eV": 0.0, "absorption_of_a_small_sphere_in_water_um2_per_um3": {"400 to 700 nm": 9.3, "700 to 1350 nm": 2.8}, "mean_interband_ε2_from_800_to_2500_nm": 59}, "structure": {"cell": {"a": 5.161, "c": 5.103}, "sites": [["Ta", "4j", 0.2492, 0, 0], ["Nb", "2f", 0.5, 0.5, 0.25], ["Rh", "2c", 0, 0.5, 0]], "relaxed_in": "r²SCAN", "starting_structure": "a calculated one from the Open Quantum Materials Database"}, "ground_state": {"method": "r²SCAN", "program": "dft", "energy_above_hull_meV_per_atom": 0, "magnetic_order": "none"}, "notes_on_the_results": {"notes": ["The mean ε₁ first rises through zero at 0.45 eV, but with an ε₂ of 100 that is too damped to count as a plasmon. The lowest zero that is sharp, or has little loss, is the plasmon at 10.41 eV.", "Up to 8 eV, the mean ε₂ of the transitions between bands has a local peak of 11 at 5.4 eV. It is already over 1 at 0.3 eV, the lowest energy that is looked at, so no onset is given. A clear window, in which it stays under 1 just above the plasmon, is looked for only where the plasmon lies under 5 eV.", "At 633 nm, depending on the polarisation, it reflects 64% across c and 67% along c, a contrast of 3 points.", "The absorption of a small sphere of it in water has no strong, clear peak between 0.5 and 5 eV, but rises to 47 μm² per μm³ by 5 eV. The sphere's plasmon needs ε₁ near −3.5 and a small ε₂.", "From 4.42 eV to 4.77 eV, ε₁ is negative for one polarisation and positive for another, and that is the widest of several such stretches. But to count as hyperbolic it has to be larger in size than ε₂ in both, and no such range is 0.05 eV wide. Within that stretch it comes nearest at 4.55 eV, where ε is −1.6 + 9.3i across c and 1.6 + 9.8i along c."]}, "run_times": {"this_property": ["r²SCAN single point with independent-particle optics (8 atoms, 432 k-points, 138 bands, k·p interpolation between the k-points): 80 s on 4 vCPUs (AMD EPYC)."]}}